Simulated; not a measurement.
{"film": "amorphous InGaZnO₄", "defect": "an oxygen vacancy", "series": "Oxygen vacancies in amorphous InGaZnO₄, from site to site", "method": "Plane-wave PAW DFT in our DFT code, at the one k-point (¼, ¼, ¼) and at the film's own fixed lattice. r²SCAN found the structures, with the middle of a smooth cutoff at 330 eV in the searches and then at 540 eV. HSE06, DD-PBE0 and HISS are single points at those structures, at 510 eV. DD-PBE0 has 1/ε∞ = 0.276 of exact exchange, by the film's calculated ε∞, and HISS is a double range-separated hybrid. An even number of electrons was relaxed without spin, and then tested for a lower magnetic state in r²SCAN, but in the hybrids only at saddles with a narrow gap. \"HSE06, relaxed\" is no single point, but has each structure converged again in HSE06. At each charge DFT relaxed starting structures about the site, and for a full shell that stayed there a learned potential proposed more. The lowest form at the site was taken, which needn't be the lowest in the cell. Where hops were searched, it then settled, step by step, into any lower minimum that it reaches with its electrons kept, either over less than 0.2 eV or, if that minimum is no hop away, by a way no higher than its lowest hop. Values are for the settled form unless they say otherwise. A vacancy lies at that O site of the perfect film which is left over when all O are matched to those by the least movement, so it can move while trapped electrons stay on some of the same metals. An ionised one often settles at another site, and its main level then includes that move. Annealing, which wasn't done, would let an ionised one find lower sites and the glass close up further about it, and so raise its levels. A formation energy has the Fermi level at the conduction edge, counts O from ½O₂ and H from ½H₂ at rest, and has Kumagai and Oba's correction for a charge's images. A level (q/q′) is the Fermi level at which those charges tie. Levels are counted from the same method's conduction edge in the perfect cell, with its atoms at rest, so a negative one is in the gap and a positive one in the band. That edge is at Γ, from a 2×2×2 mesh. Electrons that spread over more than a quarter of the atoms are the band's, and give no value. Atoms' shares and charges, lengths and harmonic wavenumbers are r²SCAN's. A free energy adds the ideal gas and three modes for each atom that comes or goes, and no other change in the film's vibrations or edges. To see whether the glass itself had relaxed, each full shell's form was undone, with any missing O put back in the best of up to 25 holes. A form one hop away wasn't, and may include such a gain. It's the end of one of the lowest few hops, and others may end lower. In, Ga and Zn count as bonded to O within 2.65, 2.35 and 2.5 Å, and to H within 2.45, 2.2 and 2.25. A bond to O is broken or made if it passes that by 0.15 Å on both sides. Coordinates are in Å from the O, the vacant site, the H or the middle of two H.", "film's_making": "The film is modelled by 8 cubic, periodic and stoichiometric cells of 168 atoms, with no surface and no hydrogen of their own. A learned potential cooled each from a melt, at 10 K/ps from 1,900 to 700 K, at no pressure. r²SCAN relaxed the cells to zero pressure, though a cube keeps a shear stress of about 1 GPa, and aged them: it put a vacancy (neutral, and +2) or a proton at each O, or a hydride beside each metal atom, relaxed, undid that and relaxed again, and kept any form that was over 0.04 eV lower with no O–O or metal–metal bond. A wider search can still find lower ones. A sputtered or ALD film isn't made so, and its structure may differ.", "known_errors": "At 34 sites r²SCAN's search was repeated with twice the effort and another seed. Of their 60 forms, 49 kept their energy within 0.05 eV. Seven came out lower, by up to 0.4 eV (about 30% of r²SCAN's gap), and four higher, by up to 0.75. Forms in five compositions were relaxed again in cells eight times as large, in r²SCAN at the lower cutoff and with no new search. Some bare vacancies then gave their electrons to the band, and fell by 0.4 to 1.5 eV (30% of r²SCAN's gap or more), so the small cell can hold forms that a film wouldn't. They were all three neutral ones whose filled level lay within 0.3 eV of the conduction edge, three of 13 from there to 0.7, and seven of nine at +1 within 0.6, but none of 13 deeper forms. With electrons kept at the defect, 39 levels moved by 0.05 eV (root mean square; 4% of that gap), and 81 formation energies by 0.06, but 20 others, in which more than five atoms move over 0.5 Å, by 0.18 (15%). At the same structures, 16 r²SCAN levels differed in VASP by 0.04 eV, and 40 formation energies by 0.07 (root mean squares; 3 and 5% of the gap). From each method's conduction edge, 29 levels lay on average 0.57 eV higher in r²SCAN than in the RPA with G₀W₀'s edge, and 0.40 higher in HSE06 (19 and 14% of G₀W₀'s gap). DD-PBE0's and HISS's differed from the RPA's by 2 and 5% of it (root mean squares), though their gaps are 17% wider. Where the ionised vacancy barely stays at its site, how far it settles depends on the search. ", "lab_check": "We found no measured thermodynamic level or formation energy of this defect in an amorphous film, so those and their trends with composition are unchecked. In crystalline ZnO, each method makes the vacancy deep, with no stable +1 charge, as is observed. Its filled level's depth there was 32% (1.0 eV) less than its absorption peak's energy in HSE06, which misses our bar of 0.8 eV, and 9 to 11% less in DD-PBE0 and HISS. With no bar set, 53 neutral vacancies' filled levels in amorphous InGaZnO₄ were compared with the mean optical depths of states in two sorts of transistor, which were put down to vacancies only by comparison with DFT. On average HSE06's were 17 and 31% too shallow, DD-PBE0's 36 and 13% too deep, and HISS's within 15%. HSE06's gap of amorphous InGaZnO₄ is 21% under measured ones, and DD-PBE0's and HISS's are 8 to 9% over.", "cell": {"atoms": "In24 Ga24 Zn24 O96", "side_Å": 12.75, "film's_density_g/cm³": 5.84}, "site": "cell 6, site 73 (In3Ga), an O that was chosen at random, apart from its cell's others", "that_O_in_the_perfect_film": {"its_metals_(and_how_many_O_each_has)": "Ga at 1.91 Å (5 O), In at 2.14 Å (6 O), In at 2.26 Å (6 O), In at 2.33 Å (6 O)", "Bader_charge_e": -1.31, "electron's_potential_energy_over_the_mean_at_O_eV": 0.09, "atoms_within_3.5_Å_xyz": "O 0.00 0.00 0.00; Ga -1.73 -0.08 0.82; In 1.70 -1.30 0.06; In -0.58 -0.57 -2.11; In 0.01 2.28 -0.47; O -1.96 1.74 0.25; O -2.46 -0.58 -0.98; O -0.19 1.42 -2.41; O 1.29 -1.58 -2.07; O -1.25 -0.81 2.53; O 2.89 0.49 0.55; O 1.77 -1.37 2.18; O 0.60 -3.19 0.29"}, "cell's_gap_eV": {"r²SCAN": 1.39, "HSE06": 2.47, "DD-PBE0": 3.43, "HISS": 3.43, "HSE06, relaxed": 2.52}, "calculated_static_permittivity_in_the_correction": 13.1, "charges": [{"charge": "+2", "starting_structures": "27, of which 2 went to another place or bonding", "film's_change": {"furthest_move": "O by 1.37 Å", "move_over_0.5_Å": "1 O, 1 In and 1 Ga", "bonds_broken": "1 In–O, 1 Ga–O and 1 Zn–O", "bonds_made": "2 In–O"}, "atoms_within_3.5_Å_xyz": "O 1.87 0.73 -0.31; Ga -1.99 -0.08 0.89; In 1.74 -1.32 -0.04; In 0.26 2.23 -0.59; O -1.65 1.63 0.30; O -2.28 -0.65 -0.90; In -0.69 -0.66 -2.42; O -0.34 1.33 -2.43; O 1.18 -1.56 -2.11; O -1.33 -0.89 2.39; O 1.75 -1.19 2.07; O 0.55 -3.10 0.27; Ga 0.19 -1.74 2.97", "formation_energy_eV": {"r²SCAN": 3.76, "HSE06": 3.94, "DD-PBE0": 4.8, "HISS": 5.05, "HSE06, relaxed": 3.97}, "of_which_the_images'_correction_in_r²SCAN_eV": 0.36, "a_lower_form_one_hop_away": {"hop": "the vacancy moves", "barrier_in_r²SCAN_eV": 0.29, "formation_energy_eV": {"r²SCAN": 2.63, "HSE06": 2.76, "DD-PBE0": 3.6, "HISS": 3.81, "HSE06, relaxed": 2.79}}}, {"charge": "+1", "starting_structures": "3, of which 3 gave electrons to the conduction band", "no_form": "r²SCAN found none here, and the hybrids weren't tried."}, {"charge": "0", "starting_structures": "33, of which 9 gave electrons to the conduction band", "trapped_electrons": {"of_the_highest_filled_level": "Ga with 4 O has 16% (and gains 0.49 e), In with 5 O has 13% (and gains 0.41 e), In with 5 O has 6% (and gains 0.17 e)", "closest_of_those_metals": "In–In at 3.14 Å, against 3.23 in the perfect film"}, "film's_change": {"furthest_move": "In by 0.22 Å"}, "atoms_within_3.5_Å_xyz": "Ga -1.66 -0.18 0.79; In 1.55 -1.21 0.05; In -0.59 -0.58 -2.17; O -1.81 1.67 0.27; In -0.01 2.52 -0.50; O -2.44 -0.57 -1.04; O -0.07 1.40 -2.32; O 2.77 0.54 0.53; O 1.28 -1.57 -2.10; O -1.22 -0.82 2.56; O 1.76 -1.36 2.17; O 0.57 -3.19 0.29", "trapped_electrons'_Kohn–Sham_level_eV": {"r²SCAN": -0.18, "HSE06": -0.57, "DD-PBE0": -1.35, "HISS": -0.9, "HSE06, relaxed": -0.81}, "formation_energy_eV": {"r²SCAN": 4.3, "HSE06": 4.13, "DD-PBE0": 4.23, "HISS": 4.69, "HSE06, relaxed": 4.11}}], "level_(+2/0)_from_the_conduction_edge_eV": {"r²SCAN": 0.27, "HSE06": 0.09, "DD-PBE0": -0.29, "HISS": -0.18, "HSE06, relaxed": 0.07}, "that_level_with_the_lower_forms_one_hop_away_eV": {"r²SCAN": 0.83, "HSE06": 0.69, "DD-PBE0": 0.31, "HISS": 0.44, "HSE06, relaxed": 0.66}, "stable_charge_at_the_conduction_edge,_before_any_hop": {"r²SCAN": "+2", "HSE06": "+2", "DD-PBE0": "0", "HISS": "0", "HSE06, relaxed": "+2"}, "those_methods_agree_on_it": false, "repeats": [{"method": "r²SCAN in VASP 6.6.1, with its usual PAW potentials (In_d, Ga_d, Zn, O and H), at 600 eV and at the same k-point and structures. Where a filled level lies within 0.5 eV of the conduction edge, the lower of a singlet and a triplet is taken. A charged cell's PBEsol start warns of BRMIX, as it begins from neutral atoms. The gases, the alignment, the gap and the edge are VASP's own, the last two from a run at Γ alone.", "cell's_gap_eV": 1.35, "formation_energy_by_charge_eV": {"+2": 3.9, "0": 4.34}, "level_(+2/0)_from_the_conduction_edge_eV": 0.22}], "notes": ["At charge 0, in r²SCAN, the highest filled level lies over the conduction edge or within 0.3 eV of it, so in a larger cell the band may take its electrons.", "In DD-PBE0 and HISS, the other charge is the stable one after that hop."], "note_on_the_runs": "A run of rough relaxations has up to four, with the time of all and the steps of the longest.", "run_times": ["rough r²SCAN relaxations of a search, in our DFT code, 7 runs (167 to 168 atoms): 53 to 381 s each on 4 vCPUs (AMD EPYC).", "relaxations with a learned potential, and not DFT, 2 runs (167 atoms): 7 to 8 s each on one shared H100.", "rough r²SCAN relaxations of a search, in our DFT code, 21 runs (167 to 168 atoms): 55 to 499 s each on 8 vCPUs (AMD EPYC).", "r²SCAN relaxation and single point, in our DFT code, 2 runs (167 atoms): 208 to 214 s each on 8 vCPUs (AMD EPYC).", "single points in HSE06, DD-PBE0, HISS, with the search for lower states, in our DFT code, 2 runs (167 to 168 atoms): 36 to 39 s each on one H200.", "HSE06 relaxation and single point, in our DFT code, 2 runs (167 to 168 atoms): 20 s each on one H200.", "single points in HSE06, DD-PBE0, HISS, with the search for lower states, in our DFT code (167 atoms): 42 s on one H100.", "HSE06 relaxation and single point, in our DFT code (167 atoms): 23 s on one H100.", "the molecule O₂ in each method, in our DFT code (2 atoms): 231 s on 8 vCPUs (AMD EPYC).", "r²SCAN force constants by finite differences, in our DFT code (168 atoms): 236 s on 8 vCPUs (AMD EPYC).", "r²SCAN relaxation and single point, in our DFT code (168 atoms): 17 s on one H100.", "single points in r²SCAN, HSE06, DD-PBE0, HISS, with the search for lower states, in our DFT code (168 atoms): 146 s on one H100.", "single points in HSE06, with the search for lower states, in our DFT code (168 atoms): 40 s on one H100."]}